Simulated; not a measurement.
{"formula": "Fe2MnAl", "space_group": "I4mm", "property": "altermagnetism and spin splitting", "method": {"name": "r²SCAN", "program": "dft", "known_error": "Its classing of a given order agreed with a second analysis for all 137 antiferromagnets in our tests, so it is as sure as the calculated order and structure."}, "notes": ["These values belong to the calculated collinear order, which may well not be the real one, and another order would have others.", "In the calculated order, spins are parallel out to 2.63 Å, and opposed in all of the Fe–Mn pairs at 2.66 Å and in none of the Fe–Fe pairs at 3.62 Å. The real crystal's pattern can be another.", "The remaining notes are on the crystal's structure and ground state.", "r²SCAN puts the magnetic metals Cr, Fe and Co too low in energy beside many of their compounds, so one that has been made can seem unstable, most of all where that element is among its competing phases.", "A non-collinear magnetic order, of which none was calculated, may be lower.", "r²SCAN can give a metal moments that are too large, or that the real one lacks, and can choose the wrong order."], "caution": "The crystal's structure or ground state is in some doubt; see the notes after the results.", "values": {"is_altermagnet": false, "largest_spin_moment_within_a_sphere_μB": 3.38}, "structure": {"cell": {"a": 3.622, "c": 7.716}, "sites": [["Fe", "4b", 0, 0.5, 0], ["Mn", "2a", 0, 0, 0.2472], ["Al", "2a", 0, 0, 0.7484]], "relaxed_in": "r²SCAN", "starting_structure": "a calculated one from the Materials Project"}, "ground_state": {"method": "r²SCAN", "program": "dft", "energy_above_hull_meV_per_atom": 80, "magnetic_order": "antiferromagnetic"}, "notes_on_the_results": {"notes": ["It isn't an altermagnet, since a translation takes one spin's atoms to the other's, which makes the two spins' bands the same at every k-point. None of the orders that were searched is one.", "The remaining notes are on the crystal's structure and ground state.", "The crystal's structure is within 0.1 Å of space group I4/mmm.", "The crystal's relaxation began in space group Fm-3m with 4 atoms in the primitive cell, and didn't keep that symmetry.", "Another structure of this formula, one from the Materials Project in space group F-43m, lies 71 meV per atom below the crystal."]}}